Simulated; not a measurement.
{"formula": "LaMg3Zn3", "space_group": "P6_3/m", "property": "Bader charges", "method": {"name": "r²SCAN, with Bader's analysis of the density", "program": "our DFT code", "known_error": "In our tests on over 100 crystals, our DFT code's and VASP's mean charges of an element differed by 0.01 e in the median, and by about 0.3 e at most, in perchlorates, where our DFT code's match a calculation with all the electrons."}, "notes": ["A Bader charge is not an oxidation state: in a salt it's usually smaller, and in an alloy it also counts how the atoms share the space.", "Our own script averages the atoms' charges, and gives any maximum of the density on a bond between two like atoms of a non-metal or metalloid to those atoms.", "Electrons between the atoms, as in an electride, count as an atom's unless the density has a maximum there."], "structure": {"cell": {"a": 8.649, "c": 4.658}, "sites": [["La", "2c", "1/3", "2/3", 0.25], ["Mg", "6h", 0.2592, 0.0322, 0.25], ["Zn", "6h", 0.4673, 0.3973, 0.25]], "relaxed_in": "r²SCAN", "starting_structure": "a calculated one from the Alexandria database"}, "values": {"mean_charges_e": {"La": 1.25, "Mg": 1.15, "Zn": -1.56}, "mean_basin_volumes_Å3": {"La": 23.5, "Mg": 11.9, "Zn": 30.5}}, "ground_state": {"method": "r²SCAN", "program": "our DFT code", "energy_above_hull_meV_per_atom": 94, "magnetic_order": "none"}, "run_times": {"this_property": ["Our DFT code, r²SCAN single point with Bader charges (14 atoms, 396 k-points): 14 s on 16 vCPUs (AMD EPYC)."]}}